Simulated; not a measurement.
{"formula": "V6(P3O10)(P2O7)2", "space_group": "P2_1/m", "property": "band gap", "method": {"name": "HSE06, without phonons or spin–orbit coupling", "program": "dft", "known_error": "In our tests HSE06 left no gap in two magnets that are measured to have one of about 1 eV or more."}, "notes": ["The calculation keeps the crystal's symmetry, so it could miss a gap that needs orbitals or charges to order, or atoms to pair.", "The remaining notes are on the crystal's structure and ground state.", "r²SCAN+U can choose the wrong magnetic order, or give one to a crystal that really has none."], "caution": "The crystal's structure or ground state is in some doubt; see the notes after the results.", "structure": {"cell": {"a": 5.235, "b": 26.477, "c": 6.502, "beta": 106.69}, "sites": [["V", "4f", 0.1058, 0.1861, 0.27], ["V", "4f", 0.1762, 0.047, 0.689], ["V", "4f", 0.2063, 0.5991, 0.0903], ["P", "2e", 0.535, 0.25, 0.0866], ["P", "4f", 0.2387, 0.1684, 0.7992], ["P", "4f", 0.2904, 0.0231, 0.2016], ["P", "4f", 0.3346, 0.6082, 0.6242], ["O", "2e", 0.3447, 0.25, 0.2237], ["O", "2e", 0.8301, 0.25, 0.201], ["O", "4f", 0.0506, 0.1649, 0.9423], ["O", "4f", 0.1184, 0.1932, 0.5877], ["O", "4f", 0.1294, 0.0504, 0.9994], ["O", "4f", 0.1366, 0.0204, 0.367], ["O", "4f", 0.1608, 0.5962, 0.3977], ["O", "4f", 0.1625, 0.624, 0.7678], ["O", "4f", 0.3851, 0.1188, 0.7902], ["O", "4f", 0.4045, 0.5277, 0.1599], ["O", "4f", 0.44, 0.5535, 0.71], ["O", "4f", 0.4363, 0.1424, 0.363], ["O", "4f", 0.4862, 0.2029, 0.9361]], "relaxed_in": "r²SCAN+U (U = 1 eV on V)", "starting_structure": "a calculated one from the Materials Project"}, "values": {"band_gap_eV": 0.0, "sizes_of_the_largest_moments_within_atomic_spheres_μB": {"V": 2.27}}, "ground_state": {"method": "r²SCAN+U", "program": "dft", "energy_above_hull_meV_per_atom": 31, "band_gap_eV": 0.0, "magnetic_order": "antiferromagnetic", "kind_of_order_is_decided_in_this_method": false}, "notes_on_the_results": {"notes": ["The bands touch, cross or nearly do, so any gap is under 0.05 eV.", "The band edges aren't followed once the gap has closed, so how far the bands overlap or have crossed is unknown.", "The remaining notes are on the crystal's structure and ground state.", "The magnetic order is undecided, since the lowest states are too close to rank with confidence.", "The ground state's Fermi level lies about 0.1 eV below a gap of about 2.8 eV, with 2 holes between them for every 74 atoms. A functional without exact exchange, or a high symmetry, can spread out a carrier that the real crystal traps.", "The crystal comes out as a metal with its U, which suits insulators: a U favours moments, and an order of charges or orbitals that would open a gap can be missed."]}, "run_times": {"this_property": ["HSE06 single point with band energies, 2 runs (74 atoms, 10 k-points, bands at 2 k-points, spin-polarised): 4.4 to 6.0 min each on 32 vCPUs (Intel Xeon).", "PBEsol+U single point, 2 runs (74 atoms, 6 k-points, spin-polarised): 32 to 41 s each on 16 vCPUs (Intel Xeon).", "PBEsol+U search for the lowest filling of the orbitals (74 atoms, 6 k-points, spin-polarised, light settings): 4.1 min on 16 vCPUs (Intel Xeon).", "Together these used 7.0 vCPU-hours."]}}